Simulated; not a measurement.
{"formula": "Ni3MnTe8", "space_group": "C2/m", "property": "Bader charges", "method": {"name": "r²SCAN+rVV10, with Bader's analysis of the density", "program": "our DFT code", "known_error": "In our tests on over 100 crystals, our DFT code's and VASP's mean charges of an element differed by 0.01 e in the median, and by about 0.3 e at most, in perchlorates, where our DFT code's match a calculation with all the electrons."}, "notes": ["Sites are numbered by element in the order of the structure's list, and are given only where an element's atoms differ by 0.05 e or more.", "A Bader charge is not an oxidation state: in a salt it's usually smaller, and in an alloy it also counts how the atoms share the space.", "Our own script averages the atoms' charges, and gives any maximum of the density on a bond between two like atoms of a non-metal or metalloid to those atoms.", "Electrons between the atoms, as in an electride, count as an atom's unless the density has a maximum there.", "The values leave out spin–orbit coupling.", "The remaining notes are on the crystal's structure and ground state.", "r²SCAN+rVV10 can give a metal moments that are too large, or that the real one lacks, and can choose the wrong order."], "values": {"mean_charges_e": {"Ni": 0.1, "Mn": 0.79, "Te": -0.14}, "charges_of_unlike_sites_e": {"Te1": -0.05, "Te2": -0.14, "Te3": -0.18}, "mean_basin_volumes_Å3": {"Ni": 12.6, "Mn": 12.2, "Te": 29.1}}, "structure": {"cell": {"a": 10.855, "b": 7.759, "c": 8.626, "beta": 128.92}, "sites": [["Ni", "2a", 0, 0, 0], ["Ni", "4f", 0.25, 0.25, 0.5], ["Mn", "2b", 0, 0.5, 0], ["Te", "4i", 0.048, 0, 0.3354], ["Te", "4i", 0.4499, 0, 0.6555], ["Te", "8j", 0.211, 0.2427, 0.1697]], "relaxed_in": "r²SCAN+rVV10", "starting_structure": "a calculated one from the Alexandria database"}, "ground_state": {"method": "r²SCAN+rVV10", "program": "our DFT code", "energy_above_hull_meV_per_atom": 30, "magnetic_order": "antiferromagnetic"}, "run_times": {"this_property": ["Our DFT code, r²SCAN+rVV10 single point with Bader charges (24 atoms, 168 k-points, spin-polarised): 2.4 min on 16 vCPUs (AMD EPYC)."]}}